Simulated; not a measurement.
{"series": "Crystals in Fm-3m with 1 In, 1 Y and 2 X in the primitive cell: Hall coefficients", "what_changes": "the element X, and at times its site or the structure's type", "about": "These values are gathered from the members' own records, and the series may have further members that aren't given here. A pair of members is compared in the methods that have both. The methods disagree on it if two put it in opposite orders, each by more than any stated margin, and it's otherwise too close to tell if one is within that margin. Signs are counted likewise. A percentage is null where the mean size is within the margin. Agreement between methods doesn't show that they're right.", "quantities": [{"quantity": "the mean weak-field Hall coefficient at 295 K, for equal mean free paths, in 1e-10 m³/C", "methods_and_checks": ["Plane-wave PAW DFT, on perfect crystals at zero pressure, some of which may really be disordered, or stable only at another pressure or temperature. The main method is r²SCAN. Every method takes the main one's 0 K lattice. The transport is semiclassical, and the scattering isn't calculated: all states are assumed to have equal paths. The mean is a third of the Hall tensor's trace, and is negative for electrons. Our Hall coefficients missed their lab check, which was fixed beforehand for equal paths. In 15 nonmagnetic compounds at room temperature, two of them silicides and none an aluminide, the main method's differed from the measured ones by a median 59%, with one sign wrong, and 5 of 14 elements' signs were wrong too. For equal times the compounds' differed by 57%, with no sign wrong. With the phonons' own scattering they differed by 39%, with no sign wrong, in the 14 that gave a value. Most of the measurements are of films or were read off figures, and three doubtful ones were left out. Other studies of three of our worst misses, which we looked for only afterwards, differ from those used by up to tenfold and lie nearer to ours, so these figures may overstate our errors up to twofold."], "members": [{"member": "YPd2In (Fm-3m)", "note": "In HSE06 the program warned of a possible lower state, with a gap or unpaired spins, though true metals can get that warning too. None was searched for. Its lattice has imaginary harmonic phonons at 295 K in PBEsol, of up to 0.87i meV. Whether the real crystal keeps this structure wasn't calculated. In PBEsol the program warned that its phonons hadn't converged with their meshes. The mean Hall coefficient's sign depends on the scattering: r²SCAN's for equal paths is the opposite of that for the phonons' own scattering in RPBE, and so may be wrong.", "r²SCAN": 0.93, "PBEsol": 0.948, "LAK": 0.952, "HSE06": 0.871, "r²SCAN with spin–orbit coupling": 0.926}, {"member": "YAg2In (Fm-3m)", "note": "The mean Hall coefficient's sign depends on the scattering: r²SCAN's for equal paths is the opposite of that for equal times, and so may be wrong. In r²SCAN its bands' parts of the mean Hall coefficient for equal paths nearly cancel, so unequal scattering could change even its sign.", "r²SCAN": 0.855, "PBEsol": 1.6, "LAK": 0.063, "HSE06": 0.409, "r²SCAN with spin–orbit coupling": 0.469}, {"member": "YAu2In (Fm-3m)", "note": "The mean Hall coefficient's sign depends on the scattering: r²SCAN's for equal paths is the opposite of that for equal times, and so may be wrong.", "r²SCAN": 1.5, "PBEsol": 1.62, "LAK": 1.25, "HSE06": 1.36, "r²SCAN with spin–orbit coupling": -0.517}], "agreement": {"margin": 0.05, "all methods": {"on_each_member's_sign": {"agree": 2, "disagree": 1}, "on_each_pair's_order": {"agree": 0, "disagree": 3}}, "PBEsol against r²SCAN": {"on_each_member's_sign": {"agree": 3, "disagree": 0}, "on_each_pair's_order": {"agree": 1, "disagree": 1, "too_close_to_tell": 1}, "mean_difference": 0.294, "mean_absolute_difference_as_percent_of_the_mean_size": 26.9, "mean_absolute_difference_in_changes_between_members_as_percent_of_their_mean_size": 112.7}, "LAK against r²SCAN": {"on_each_member's_sign": {"agree": 3, "disagree": 0}, "on_each_pair's_order": {"agree": 3, "disagree": 0}, "mean_difference": -0.34, "mean_absolute_difference_as_percent_of_the_mean_size": 32.4, "mean_absolute_difference_in_changes_between_members_as_percent_of_their_mean_size": 126.2}, "HSE06 against r²SCAN": {"on_each_member's_sign": {"agree": 3, "disagree": 0}, "on_each_pair's_order": {"agree": 3, "disagree": 0}, "mean_difference": -0.215, "mean_absolute_difference_as_percent_of_the_mean_size": 19.6, "mean_absolute_difference_in_changes_between_members_as_percent_of_their_mean_size": 60.0}, "r²SCAN with spin–orbit coupling against r²SCAN": {"on_each_member's_sign": {"agree": 2, "disagree": 1}, "on_each_pair's_order": {"agree": 1, "disagree": 2}, "mean_difference": -0.802, "mean_absolute_difference_as_percent_of_the_mean_size": 73.3, "mean_absolute_difference_in_changes_between_members_as_percent_of_their_mean_size": 312.1}}}, {"quantity": "the mean weak-field Hall coefficient at 295 K, for equal relaxation times, in 1e-10 m³/C", "methods_and_checks": ["Plane-wave PAW DFT, on perfect crystals at zero pressure, some of which may really be disordered, or stable only at another pressure or temperature. The main method is r²SCAN. Every method takes the main one's 0 K lattice. The transport is semiclassical, and the scattering isn't calculated: all states are assumed to have equal times. The mean is a third of the Hall tensor's trace, and is negative for electrons. Our Hall coefficients missed their lab check, which was fixed beforehand for equal paths. In 15 nonmagnetic compounds at room temperature, two of them silicides and none an aluminide, the main method's differed from the measured ones by a median 59%, with one sign wrong, and 5 of 14 elements' signs were wrong too. For equal times the compounds' differed by 57%, with no sign wrong. With the phonons' own scattering they differed by 39%, with no sign wrong, in the 14 that gave a value. Most of the measurements are of films or were read off figures, and three doubtful ones were left out. Other studies of three of our worst misses, which we looked for only afterwards, differ from those used by up to tenfold and lie nearer to ours, so these figures may overstate our errors up to twofold."], "members": [{"member": "YPd2In (Fm-3m)", "note": "In HSE06 the program warned of a possible lower state, with a gap or unpaired spins, though true metals can get that warning too. None was searched for. Its lattice has imaginary harmonic phonons at 295 K in PBEsol, of up to 0.87i meV. Whether the real crystal keeps this structure wasn't calculated. In PBEsol the program warned that its phonons hadn't converged with their meshes. The mean Hall coefficient's sign depends on the scattering: r²SCAN's for equal paths is the opposite of that for the phonons' own scattering in RPBE, and so may be wrong.", "r²SCAN": -0.001, "PBEsol": -0.027, "LAK": 0.041, "HSE06": -0.06, "r²SCAN with spin–orbit coupling": -0.018}, {"member": "YAg2In (Fm-3m)", "note": "The mean Hall coefficient's sign depends on the scattering: r²SCAN's for equal paths is the opposite of that for equal times, and so may be wrong. In r²SCAN its bands' parts of the mean Hall coefficient for equal paths nearly cancel, so unequal scattering could change even its sign.", "r²SCAN": -0.607, "PBEsol": -0.196, "LAK": -1.28, "HSE06": -0.767, "r²SCAN with spin–orbit coupling": -0.842}, {"member": "YAu2In (Fm-3m)", "note": "The mean Hall coefficient's sign depends on the scattering: r²SCAN's for equal paths is the opposite of that for equal times, and so may be wrong.", "r²SCAN": -0.055, "PBEsol": 0.023, "LAK": -0.198, "HSE06": -0.015, "r²SCAN with spin–orbit coupling": -1.12}], "agreement": {"margin": 0.05, "all methods": {"on_each_member's_sign": {"agree": 1, "disagree": 0, "too_close_to_tell": 2}, "on_each_pair's_order": {"agree": 1, "disagree": 1, "too_close_to_tell": 1}}, "PBEsol against r²SCAN": {"on_each_member's_sign": {"agree": 1, "disagree": 0, "too_close_to_tell": 2}, "on_each_pair's_order": {"agree": 2, "disagree": 0, "too_close_to_tell": 1}, "mean_difference": 0.154, "mean_absolute_difference_as_percent_of_the_mean_size": 77.7, "mean_absolute_difference_in_changes_between_members_as_percent_of_their_mean_size": 72.1}, "LAK against r²SCAN": {"on_each_member's_sign": {"agree": 2, "disagree": 0, "too_close_to_tell": 1}, "on_each_pair's_order": {"agree": 3, "disagree": 0}, "mean_difference": -0.258, "mean_absolute_difference_as_percent_of_the_mean_size": 129.4, "mean_absolute_difference_in_changes_between_members_as_percent_of_their_mean_size": 118.0}, "HSE06 against r²SCAN": {"on_each_member's_sign": {"agree": 1, "disagree": 0, "too_close_to_tell": 2}, "on_each_pair's_order": {"agree": 2, "disagree": 0, "too_close_to_tell": 1}, "mean_difference": -0.0597, "mean_absolute_difference_as_percent_of_the_mean_size": 39.1, "mean_absolute_difference_in_changes_between_members_as_percent_of_their_mean_size": 33.0}, "r²SCAN with spin–orbit coupling against r²SCAN": {"on_each_member's_sign": {"agree": 2, "disagree": 0, "too_close_to_tell": 1}, "on_each_pair's_order": {"agree": 2, "disagree": 1}, "mean_difference": -0.439, "mean_absolute_difference_as_percent_of_the_mean_size": 198.6, "mean_absolute_difference_in_changes_between_members_as_percent_of_their_mean_size": 172.9}}}, {"quantity": "the mean weak-field Hall coefficient at 295 K, for the phonons' own scattering, in 1e-10 m³/C", "methods_and_checks": ["Plane-wave PAW DFT, on perfect crystals at zero pressure, some of which may really be disordered, or stable only at another pressure or temperature. The main method is r²SCAN. The linearised Boltzmann equation was solved at 295 K, at each functional's own 0 K lattice and without spin–orbit coupling, with harmonic phonons and their couplings from density-functional perturbation theory. It leaves out thermal expansion, anharmonicity, defects and all other scattering. The mean is a third of the Hall tensor's trace, and is negative for electrons. Our Hall coefficients missed their lab check, which was fixed beforehand for equal paths. In 15 nonmagnetic compounds at room temperature, two of them silicides and none an aluminide, the main method's differed from the measured ones by a median 59%, with one sign wrong, and 5 of 14 elements' signs were wrong too. For equal times the compounds' differed by 57%, with no sign wrong. With the phonons' own scattering they differed by 39%, with no sign wrong, in the 14 that gave a value. Most of the measurements are of films or were read off figures, and three doubtful ones were left out. Other studies of three of our worst misses, which we looked for only afterwards, differ from those used by up to tenfold and lie nearer to ours, so these figures may overstate our errors up to twofold."], "members": [{"member": "YPd2In (Fm-3m)", "note": "In HSE06 the program warned of a possible lower state, with a gap or unpaired spins, though true metals can get that warning too. None was searched for. Its lattice has imaginary harmonic phonons at 295 K in PBEsol, of up to 0.87i meV. Whether the real crystal keeps this structure wasn't calculated. In PBEsol the program warned that its phonons hadn't converged with their meshes. In r²SCAN and RPBE the program puts the Hall tensor's numerical error at over 5%. With the phonons' scattering, the methods disagree on the mean Hall coefficient's sign. In r²SCAN the program warned that its phonons hadn't converged with their meshes. There's no value in PBEsol.", "r²SCAN": 0.173, "RPBE": -0.088}, {"member": "YAg2In (Fm-3m)", "note": "In r²SCAN and RPBE the program puts the Hall tensor's numerical error at over 5%.", "r²SCAN": 0.089, "PBEsol": 0.598, "RPBE": 0.177}, {"member": "YAu2In (Fm-3m)", "note": "In r²SCAN and RPBE the program puts the Hall tensor's numerical error at over 5%. In r²SCAN and PBEsol the program warned that its phonons hadn't converged with their meshes.", "r²SCAN": 0.201, "PBEsol": 0.384, "RPBE": 0.168}], "agreement": {"margin": 0.05, "all methods": {"on_each_member's_sign": {"agree": 2, "disagree": 1}, "on_each_pair's_order": {"agree": 0, "disagree": 2, "too_close_to_tell": 1}}, "RPBE against r²SCAN": {"on_each_member's_sign": {"agree": 2, "disagree": 1}, "on_each_pair's_order": {"agree": 0, "disagree": 1, "too_close_to_tell": 2}, "mean_difference": -0.0687, "mean_absolute_difference_as_percent_of_the_mean_size": 82.5, "mean_absolute_difference_in_changes_between_members_as_percent_of_their_mean_size": 311.6}, "PBEsol against r²SCAN": {"on_each_member's_sign": {"agree": 2, "disagree": 0}, "on_each_pair's_order": {"agree": 0, "disagree": 1}, "mean_difference": 0.346, "mean_absolute_difference_as_percent_of_the_mean_size": 238.6, "mean_absolute_difference_in_changes_between_members_as_percent_of_their_mean_size": 291.1}}}, {"quantity": "the transverse magnetoresistance at 295 K, in 10 T and for a path of 10 nm, in %", "methods_and_checks": ["Plane-wave PAW DFT, on perfect crystals at zero pressure, some of which may really be disordered, or stable only at another pressure or temperature. The main method is r²SCAN. Every method takes the main one's 0 K lattice. The transport is semiclassical, and the scattering isn't calculated: all states are assumed to have equal paths. It's a mean over three axes at right angles, and has no lab check."], "members": [{"member": "YPd2In (Fm-3m)", "note": "In HSE06 the program warned of a possible lower state, with a gap or unpaired spins, though true metals can get that warning too. None was searched for. Its lattice has imaginary harmonic phonons at 295 K in PBEsol, of up to 0.87i meV. Whether the real crystal keeps this structure wasn't calculated. In PBEsol the program warned that its phonons hadn't converged with their meshes.", "r²SCAN": 1.2, "PBEsol": 1.3, "LAK": 1.2, "HSE06": 1.2, "r²SCAN with spin–orbit coupling": 1.2}, {"member": "YAg2In (Fm-3m)", "r²SCAN": 1.7, "PBEsol": 1.5, "LAK": 1.9, "HSE06": 1.8, "r²SCAN with spin–orbit coupling": 1.4}, {"member": "YAu2In (Fm-3m)", "r²SCAN": 1.6, "PBEsol": 1.6, "LAK": 1.7, "HSE06": 1.5, "r²SCAN with spin–orbit coupling": 1.1}], "agreement": {"margin": 0.01, "all methods": {"on_each_member's_sign": {"agree": 3, "disagree": 0}, "on_each_pair's_order": {"agree": 1, "disagree": 2}}, "PBEsol against r²SCAN": {"on_each_member's_sign": {"agree": 3, "disagree": 0}, "on_each_pair's_order": {"agree": 2, "disagree": 1}, "mean_difference": -0.0333, "mean_absolute_difference_as_percent_of_the_mean_size": 6.7, "mean_absolute_difference_in_changes_between_members_as_percent_of_their_mean_size": 60.0}, "LAK against r²SCAN": {"on_each_member's_sign": {"agree": 3, "disagree": 0}, "on_each_pair's_order": {"agree": 3, "disagree": 0}, "mean_difference": 0.1, "mean_absolute_difference_as_percent_of_the_mean_size": 6.7, "mean_absolute_difference_in_changes_between_members_as_percent_of_their_mean_size": 40.0}, "HSE06 against r²SCAN": {"on_each_member's_sign": {"agree": 3, "disagree": 0}, "on_each_pair's_order": {"agree": 3, "disagree": 0}, "mean_difference": 0.0, "mean_absolute_difference_as_percent_of_the_mean_size": 4.4, "mean_absolute_difference_in_changes_between_members_as_percent_of_their_mean_size": 40.0}, "r²SCAN with spin–orbit coupling against r²SCAN": {"on_each_member's_sign": {"agree": 3, "disagree": 0}, "on_each_pair's_order": {"agree": 2, "disagree": 1}, "mean_difference": -0.267, "mean_absolute_difference_as_percent_of_the_mean_size": 17.8, "mean_absolute_difference_in_changes_between_members_as_percent_of_their_mean_size": 100.0}}}]}